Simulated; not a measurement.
{"material": "amorphous Mg₀.₇Al₀.₃O₁.₁₅ on monolayer MoS₂", "family": "amorphous insulators on monolayer channels", "design": {"channel": "MoS2", "host": "Mg", "guest": "Al", "share": 0.3, "nitrogen": 0}, "what": "one periodic stack of amorphous Mg₀.₇Al₀.₃O₁.₁₅ and monolayer MoS₂, with two interfaces", "formula": "Al20Mg46Mo12H8O80S24", "method": "A stack is periodic, with one perfect trigonal prismatic sheet of 12 formula units between the two faces of a film of the insulator. The film was melted and quenched alone by the learned potential PET-MAD, with every mass set to 25 u, and four hydrogens on each face, which extra anions balance (two H₂O in an oxide). Restraints kept it within 21 Å, the anions apart, and each hydrogen on an anion near its face. That potential, with D3's dispersion, laid the sheet on the film and set the stack's height. Then r²SCAN+rVV10 relaxed its atoms for up to about eight steps at Γ, and r²SCAN at one other k-point lined up the sheet and the film's middle by the potentials at their atoms. The insulator's edges are medians over 6 cells of the glass alone, which PET-MAD quenched and r²SCAN relaxed. They are from PBE0 with 1/ε∞ of exact exchange, in one snapshot of PET-MAD's zero-point and 300 K vibrations. The sheet is cut from the 2H crystal, as r²SCAN+rVV10 relaxes that. Its edges are the free sheet's in HSE06, each moved as spin–orbit coupling moves r²SCAN's. The code is our DFT code, but for the crystal, the spin–orbit shifts and the glass's ε∞, which are VASP's.", "check_against_measurements": {"summary": "This method failed its check, against 20 barriers for holes by photoemission on MoS₂ and WS₂ of one or more layers. A change of insulator was 1.31 eV off (root mean square), where 0.5 was allowed and predicting no change gives 1.28. The values were 1.0 eV off, and the worst, one each of TiO₂ and ZnO, 2.5 eV. Three changes of channel on silica were 0.95 eV off, against 0.57. Six conduction edges by internal photoemission were from 0.4 eV too low to 1.4 eV too high. These figures are from before hydrogen was tethered to the anions in the melt. The channel's gap, which the barrier for electrons subtracts, is unchecked, as are the density, the permittivity and the bonds.", "properties": {}}, "caveats": ["The barriers rest on the dipoles of the film's faces, which the potential and the assumed amount of hydrogen set, and the standard errors leave that out. The potential feels no long-range field, and nothing keeps a film unpolarised. So a stack's barriers are for the film's middle, between faces whose own can differ by 2 eV. An insulator that is grown on a sheet may meet it quite differently, and its screening of the sheet's gap isn't included.", "A stack has a gap if r²SCAN gives it over 0.3 eV at its one k-point. The others are averaged in, and the mean is unsound if they are the majority.", "By our own rule, a cell is partly crystallised if its cations' strongest Bragg peak is over half a perfect crystal's. Glassy ones have 0.15 to 0.4 of it, and some lie between.", "The hybrid's gaps of these glasses can miss those of real films by about 2 eV either way. Silica's is 9.9 eV against a measured 8.9 (Afanas'ev and Stesmans, 2000).", "The quick quench leaves defects in some films, such as molecules of water, or silicon with under four anions."], "this_stack": {"electron_barrier_ev": 2.958, "hole_barrier_ev": 1.1, "r2scan_gap_at_one_k_point_ev": 1.41}, "mean_of_all_stacks": {"electron_barrier_ev": 3.014, "hole_barrier_ev": 1.044, "percent_with_a_gap": 100.0}, "partly_crystallised": false, "strongest_bragg_peak_of_the_cations": 0.205, "closest_pair_across_without_hydrogen": {"atoms": "S–O", "angstrom": 2.88}, "hydrogens_on_no_anion": 0, "oxygens_with_two_or_more_hydrogens": 0, "quench_ps": 14.4, "structure_from_learned_potential": {"lattice_angstrom": [[11.0, 0.0, 0.0], [-5.5, 9.526, 0.0], [0.0, 0.0, 25.54]], "sites_fractional": [["Mo", 0.1678, 0.6829, 0.064], ["S", 0.8345, 0.3482, 0.0037], ["S", 0.8342, 0.349, 0.1251], ["Mo", 0.3347, 0.0151, 0.0646], ["S", 0.001, 0.6824, 0.0033], ["S", 0.0015, 0.6823, 0.1252], ["Mo", 0.1687, 0.1817, 0.0654], ["S", 0.8344, 0.8463, 0.0034], ["S", 0.8338, 0.8472, 0.1253], ["Mo", 0.3347, 0.5159, 0.0641], ["S", 0.0035, 0.1839, 0.0048], ["S", 0.9994, 0.1807, 0.1252], ["Mo", 0.4994, 0.8458, 0.0633], ["S", 0.1678, 0.5154, 0.0033], ["S", 0.1689, 0.5182, 0.1248], ["Mo", 0.5027, 0.3486, 0.0652], ["S", 0.1681, 0.0161, 0.004], ["S", 0.1682, 0.0145, 0.1257], ["Mo", 0.6674, 0.68, 0.0644], ["S", 0.3351, 0.3479, 0.0044], ["S", 0.3364, 0.352, 0.1256], ["Mo", 0.8344, 0.013, 0.064], ["S", 0.5007, 0.6796, 0.0028], ["S", 0.5009, 0.6814, 0.1248], ["Mo", 0.667, 0.1805, 0.0645], ["S", 0.3337, 0.8488, 0.003], ["S", 0.335, 0.8483, 0.1249], ["Mo", 0.8348, 0.5159, 0.0643], ["S", 0.501, 0.1818, 0.0038], ["S", 0.5014, 0.181, 0.1259], ["Mo", 0.0014, 0.8483, 0.0646], ["S", 0.6678, 0.5137, 0.0039], ["S", 0.6699, 0.5159, 0.1256], ["Mo", 0.0017, 0.3495, 0.0647], ["S", 0.6679, 0.0143, 0.003], ["S", 0.6663, 0.0103, 0.1236], ["O", 0.4454, 0.1262, 0.4811], ["O", 0.6462, 0.6829, 0.6539], ["Al", 0.4056, 0.3169, 0.7017], ["O", 0.6322, 0.3482, 0.4246], ["Mg", 0.9964, 0.4916, 0.8043], ["O", 0.1969, 0.0488, 0.643], ["O", 0.6462, 0.9666, 0.687], ["O", 0.4249, 0.6447, 0.7178], ["Mg", 0.1124, 0.1782, 0.2739], ["O", 0.3285, 0.5206, 0.2944], ["O", 0.8001, 0.5381, 0.6075], ["Al", 0.3653, 0.14, 0.2984], ["Al", 0.0143, 0.3361, 0.6403], ["O", 0.5503, 0.2863, 0.2874], ["O", 0.6479, 0.0295, 0.3263], ["Mg", 0.7116, 0.4181, 0.7436], ["O", 0.1676, 0.0606, 0.3165], ["Mg", 0.9878, 0.7407, 0.7657], ["O", 0.3653, 0.7729, 0.4855], ["O", 0.9117, 0.822, 0.8162], ["O", 0.6745, 0.7438, 0.767], ["O", 0.2547, 0.908, 0.5442], ["O", 0.5598, 0.5433, 0.2424], ["O", 0.2396, 0.5778, 0.4066], ["Mg", 0.6283, 0.5506, 0.5974], ["Mg", 0.2321, 0.7605, 0.6083], ["Mg", 0.5804, 0.8614, 0.7558], ["O", 0.5214, 0.817, 0.2501], ["O", 0.3913, 0.7213, 0.6075], ["O", 0.9238, 0.294, 0.7906], ["Al", 0.4257, 0.7347, 0.4253], ["Mg", 0.3567, 0.3443, 0.5629], ["O", 0.0514, 0.3054, 0.4638], ["O", 0.7974, 0.2934, 0.306], ["O", 0.3256, 0.4922, 0.5351], ["O", 0.0395, 0.0994, 0.7958], ["Mg", 0.2264, 0.1063, 0.7678], ["O", 0.2676, 0.8604, 0.3629], ["Mg", 0.9337, 0.9378, 0.3263], ["Mg", 0.974, 0.814, 0.4462], ["Mg", 0.5023, 0.0591, 0.7159], ["Al", 0.6196, 0.164, 0.2837], ["Mg", 0.9003, 0.1396, 0.8347], ["Mg", 0.3769, 0.5163, 0.3699], ["Al", 0.8654, 0.9241, 0.7727], ["O", 0.7067, 0.1584, 0.4769], ["O", 0.9473, 0.0579, 0.8932], ["O", 0.0699, 0.5544, 0.305], ["O", 0.5475, 0.427, 0.5314], ["O", 0.7613, 0.0068, 0.7861], ["Al", 0.6143, 0.4667, 0.2894], ["O", 0.2331, 0.2602, 0.7226], ["O", 0.8743, 0.0397, 0.3807], ["O", 0.472, 0.6063, 0.4441], ["Mg", 0.2746, 0.4468, 0.4631], ["O", 0.9841, 0.2904, 0.5715], ["Mg", 0.4689, 0.7076, 0.5384], ["Al", 0.9382, 0.596, 0.656], ["Al", 0.8025, 0.483, 0.4369], ["Mg", 0.7777, 0.8843, 0.659], ["O", 0.9118, 0.0588, 0.2711], ["Mg", 0.7251, 0.3235, 0.6308], ["Mg", 0.9239, 0.6114, 0.5431], ["O", 0.1323, 0.7003, 0.8022], ["Mg", 0.772, 0.6685, 0.3611], ["O", 0.2031, 0.6689, 0.6848], ["O", 0.2869, 0.3296, 0.4088], ["O", 0.7932, 0.5519, 0.3064], ["O", 0.1671, 0.9055, 0.7416], ["Mg", 0.6115, 0.5824, 0.4813], ["Mg", 0.2563, 0.0713, 0.4901], ["O", 0.2378, 0.0082, 0.8342], ["Mg", 0.1208, 0.6784, 0.3823], ["Mg", 0.1632, 0.4796, 0.5631], ["Al", 0.6789, 0.9103, 0.3688], ["O", 0.1313, 0.0162, 0.4316], ["Al", 0.5793, 0.6254, 0.7158], ["O", 0.1948, 0.153, 0.5435], ["O", 0.0695, 0.3097, 0.3377], ["O", 0.4797, 0.7596, 0.3568], ["O", 0.9493, 0.8049, 0.5276], ["Al", 0.1871, 0.9656, 0.3716], ["O", 0.1929, 0.4861, 0.791], ["O", 0.9714, 0.2094, 0.6881], ["O", 0.811, 0.5006, 0.8134], ["O", 0.6844, 0.1251, 0.2247], ["Mg", 0.5345, 0.9207, 0.6235], ["Mg", 0.0919, 0.9377, 0.5811], ["Mg", 0.0664, 0.0988, 0.6749], ["O", 0.6063, 0.8977, 0.4336], ["O", 0.9316, 0.4316, 0.6483], ["Mg", 0.0568, 0.9872, 0.8561], ["O", 0.3914, 0.1356, 0.3691], ["Al", 0.2572, 0.8847, 0.7983], ["O", 0.9892, 0.8157, 0.3659], ["O", 0.3736, 0.9517, 0.6519], ["Al", 0.1489, 0.4547, 0.2935], ["Mg", 0.551, 0.143, 0.419], ["O", 0.1384, 0.3569, 0.2333], ["Mg", 0.2711, 0.6741, 0.7554], ["Al", 0.3152, 0.6087, 0.6616], ["O", 0.8315, 0.4412, 0.5008], ["Mg", 0.6118, 0.297, 0.5116], ["Mg", 0.8911, 0.3004, 0.5032], ["O", 0.9232, 0.927, 0.7095], ["O", 0.9156, 0.969, 0.5991], ["O", 0.442, 0.3452, 0.6335], ["Mg", 0.7166, 0.9734, 0.2502], ["O", 0.0824, 0.7191, 0.4547], ["O", 0.4313, 0.0332, 0.275], ["Mg", 0.5373, 0.6732, 0.2933], ["Mg", 0.0129, 0.1424, 0.5415], ["O", 0.6576, 0.7122, 0.5425], ["Al", 0.2009, 0.9105, 0.6758], ["Mg", 0.7273, 0.6518, 0.8239], ["Mg", 0.8693, 0.1676, 0.3265], ["Mg", 0.0561, 0.4096, 0.4012], ["Mg", 0.0923, 0.2904, 0.7569], ["Al", 0.8262, 0.8574, 0.5441], ["O", 0.8789, 0.5906, 0.7189], ["O", 0.7825, 0.6343, 0.4375], ["Mg", 0.7991, 0.1609, 0.7298], ["O", 0.7257, 0.8043, 0.3274], ["Mg", 0.4699, 0.0153, 0.5323], ["Al", 0.6935, 0.9961, 0.4896], ["Al", 0.2042, 0.7558, 0.5023], ["O", 0.1989, 0.4415, 0.6367], ["Mg", 0.4037, 0.1453, 0.6263], ["O", 0.403, 0.1622, 0.7219], ["Mg", 0.418, 0.8758, 0.3147], ["O", 0.5722, 0.1824, 0.5846], ["O", 0.925, 0.4838, 0.3909], ["O", 0.6262, 0.5223, 0.8748], ["Mg", 0.0807, 0.1669, 0.4127], ["O", 0.0672, 0.7733, 0.6352], ["O", 0.1159, 0.6247, 0.5517], ["O", 0.552, 0.459, 0.7331], ["O", 0.8508, 0.9959, 0.5015], ["Al", 0.8887, 0.4703, 0.3205], ["O", 0.5892, 0.9321, 0.5481], ["O", 0.549, 0.5059, 0.348], ["Mg", 0.4608, 0.329, 0.3933], ["Mg", 0.3623, 0.4345, 0.2304], ["O", 0.683, 0.2455, 0.7062], ["O", 0.3053, 0.2291, 0.2439], ["O", 0.4116, 0.8884, 0.7722], ["H", 0.7574, 0.2048, 0.2067], ["H", 0.0751, 0.3342, 0.2042], ["H", 0.4751, 0.7966, 0.2168], ["H", 0.3121, 0.1895, 0.211], ["H", 0.2627, 0.4924, 0.8153], ["H", 0.912, 0.0383, 0.9282], ["H", 0.7578, 0.4682, 0.8461], ["H", 0.588, 0.5164, 0.9088]]}, "structure_after_r2scan": {"lattice_angstrom": [[11.0, 0.0, 0.0], [-5.5, 9.526, 0.0], [0.0, 0.0, 25.54]], "sites_fractional": [["Mo", 0.215, 0.6983, 0.0614], ["S", 0.8815, 0.3643, 0.0008], ["S", 0.8813, 0.3632, 0.1232], ["Mo", 0.3824, 0.0316, 0.0618], ["S", 0.0474, 0.6971, 0.0005], ["S", 0.0486, 0.6979, 0.123], ["Mo", 0.2151, 0.1978, 0.0619], ["S", 0.8819, 0.8618, 0.9999], ["S", 0.881, 0.8637, 0.1224], ["Mo", 0.3817, 0.5319, 0.0612], ["S", 0.0507, 0.1995, 0.0005], ["S", 0.0463, 0.1951, 0.1222], ["Mo", 0.5478, 0.8632, 0.0607], ["S", 0.2144, 0.5312, 0.0003], ["S", 0.2157, 0.5329, 0.1225], ["Mo", 0.5497, 0.365, 0.0622], ["S", 0.2152, 0.0314, 0.0007], ["S", 0.2154, 0.0309, 0.123], ["Mo", 0.7147, 0.6961, 0.0613], ["S", 0.3826, 0.3643, 0.0008], ["S", 0.3816, 0.3663, 0.1229], ["Mo", 0.8821, 0.0298, 0.0603], ["S", 0.5485, 0.6967, 0.9998], ["S", 0.5486, 0.6979, 0.1223], ["Mo", 0.7148, 0.1968, 0.0617], ["S", 0.381, 0.8648, 0.0], ["S", 0.3826, 0.8644, 0.1226], ["Mo", 0.8811, 0.5308, 0.0621], ["S", 0.5489, 0.1984, 0.0007], ["S", 0.5491, 0.1974, 0.1232], ["Mo", 0.0484, 0.864, 0.0617], ["S", 0.715, 0.5298, 0.0003], ["S", 0.7155, 0.5315, 0.1236], ["Mo", 0.0486, 0.3643, 0.0618], ["S", 0.7144, 0.0309, 0.9997], ["S", 0.7157, 0.0278, 0.1211], ["O", 0.4382, 0.1181, 0.4803], ["O", 0.6319, 0.6775, 0.6548], ["Al", 0.3842, 0.3048, 0.7041], ["O", 0.6278, 0.3436, 0.425], ["Mg", 0.9376, 0.5001, 0.7905], ["O", 0.1844, 0.044, 0.6451], ["O", 0.6401, 0.9635, 0.6862], ["O", 0.4076, 0.6541, 0.7174], ["Mg", 0.1111, 0.1828, 0.278], ["O", 0.3252, 0.5182, 0.2945], ["O", 0.7986, 0.5318, 0.6135], ["Al", 0.3627, 0.1363, 0.2984], ["Al", 0.0055, 0.323, 0.6404], ["O", 0.5471, 0.2837, 0.2856], ["O", 0.6461, 0.0286, 0.3262], ["Mg", 0.6665, 0.4001, 0.7425], ["O", 0.1643, 0.0581, 0.3165], ["Mg", 0.9482, 0.7667, 0.7497], ["O", 0.3629, 0.7766, 0.4865], ["O", 0.8816, 0.8148, 0.8161], ["O", 0.65, 0.7427, 0.7679], ["O", 0.2485, 0.9038, 0.5467], ["O", 0.5568, 0.5408, 0.2409], ["O", 0.2368, 0.578, 0.4069], ["Mg", 0.6308, 0.5504, 0.6001], ["Mg", 0.221, 0.7635, 0.6082], ["Mg", 0.5544, 0.8599, 0.7548], ["O", 0.5173, 0.8128, 0.2497], ["O", 0.3781, 0.7269, 0.6102], ["O", 0.9122, 0.3075, 0.7857], ["Al", 0.4236, 0.7325, 0.4267], ["Mg", 0.3539, 0.3451, 0.5658], ["O", 0.0489, 0.305, 0.4638], ["O", 0.796, 0.2922, 0.3027], ["O", 0.3232, 0.4931, 0.5369], ["O", 0.014, 0.0954, 0.7968], ["Mg", 0.2133, 0.1085, 0.7763], ["O", 0.2632, 0.8592, 0.3619], ["Mg", 0.9319, 0.9372, 0.3262], ["Mg", 0.9685, 0.809, 0.4471], ["Mg", 0.4759, 0.0615, 0.723], ["Al", 0.6165, 0.1621, 0.282], ["Mg", 0.8822, 0.1513, 0.8323], ["Mg", 0.374, 0.5151, 0.3708], ["Al", 0.8345, 0.9216, 0.7753], ["O", 0.7019, 0.1522, 0.4777], ["O", 0.9162, 0.0586, 0.8929], ["O", 0.0662, 0.5542, 0.304], ["O", 0.5452, 0.4208, 0.5347], ["O", 0.7377, 0.0107, 0.7863], ["Al", 0.6114, 0.4641, 0.2884], ["O", 0.2103, 0.2446, 0.723], ["O", 0.8717, 0.0384, 0.3806], ["O", 0.4678, 0.6019, 0.4444], ["Mg", 0.2721, 0.444, 0.4646], ["O", 0.98, 0.2843, 0.5713], ["Mg", 0.466, 0.7076, 0.5436], ["Al", 0.9469, 0.5814, 0.6626], ["Al", 0.798, 0.4788, 0.4376], ["Mg", 0.7613, 0.8802, 0.6592], ["O", 0.911, 0.0616, 0.2706], ["Mg", 0.7093, 0.3146, 0.6318], ["Mg", 0.9134, 0.602, 0.5475], ["O", 0.1065, 0.6863, 0.8022], ["Mg", 0.7691, 0.6668, 0.361], ["O", 0.1653, 0.6476, 0.6855], ["O", 0.2827, 0.3269, 0.4091], ["O", 0.7898, 0.55, 0.3055], ["O", 0.1492, 0.9085, 0.7433], ["Mg", 0.6054, 0.5764, 0.4832], ["Mg", 0.2505, 0.066, 0.4919], ["O", 0.2019, 0.99, 0.8396], ["Mg", 0.1188, 0.6773, 0.3825], ["Mg", 0.1566, 0.4756, 0.5637], ["Al", 0.6755, 0.9081, 0.3694], ["O", 0.1277, 0.0131, 0.4325], ["Al", 0.5552, 0.6263, 0.7158], ["O", 0.1945, 0.1506, 0.5461], ["O", 0.0673, 0.3098, 0.3367], ["O", 0.4774, 0.7584, 0.3573], ["O", 0.9424, 0.7966, 0.5292], ["Al", 0.1823, 0.963, 0.3721], ["O", 0.206, 0.4766, 0.7902], ["O", 0.9554, 0.194, 0.6876], ["O", 0.7452, 0.4782, 0.8146], ["O", 0.682, 0.1194, 0.223], ["Mg", 0.5291, 0.9387, 0.6241], ["Mg", 0.0774, 0.9273, 0.5844], ["Mg", 0.0516, 0.085, 0.6807], ["O", 0.6052, 0.8936, 0.4343], ["O", 0.9145, 0.4083, 0.6514], ["Mg", 0.0215, 0.9765, 0.8568], ["O", 0.3893, 0.1341, 0.3683], ["Al", 0.2221, 0.869, 0.801], ["O", 0.984, 0.8141, 0.3662], ["O", 0.3614, 0.9534, 0.6574], ["Al", 0.1463, 0.456, 0.2934], ["Mg", 0.5446, 0.1387, 0.4182], ["O", 0.1375, 0.3599, 0.2324], ["Mg", 0.2438, 0.6588, 0.7596], ["Al", 0.2952, 0.6084, 0.6627], ["O", 0.8263, 0.4367, 0.5018], ["Mg", 0.6049, 0.2873, 0.5119], ["Mg", 0.887, 0.2956, 0.5036], ["O", 0.8997, 0.9066, 0.7135], ["O", 0.9068, 0.9603, 0.6006], ["O", 0.4302, 0.3255, 0.6363], ["Mg", 0.7121, 0.9678, 0.2549], ["O", 0.081, 0.7188, 0.4541], ["O", 0.4289, 0.0301, 0.2735], ["Mg", 0.5336, 0.6699, 0.2935], ["Mg", 0.0088, 0.1341, 0.5453], ["O", 0.6523, 0.7055, 0.544], ["Al", 0.189, 0.9081, 0.6785], ["Mg", 0.6985, 0.6429, 0.8255], ["Mg", 0.8665, 0.1676, 0.3273], ["Mg", 0.0547, 0.4087, 0.4015], ["Mg", 0.08, 0.2933, 0.7566], ["Al", 0.8199, 0.8508, 0.5449], ["O", 0.872, 0.5718, 0.7256], ["O", 0.7767, 0.6292, 0.4377], ["Mg", 0.7825, 0.1608, 0.7264], ["O", 0.7229, 0.8053, 0.3255], ["Mg", 0.4636, 0.9984, 0.527], ["Al", 0.694, 0.992, 0.4902], ["Al", 0.1969, 0.7508, 0.5032], ["O", 0.1899, 0.4382, 0.6377], ["Mg", 0.3833, 0.1304, 0.6174], ["O", 0.4, 0.1778, 0.7415], ["Mg", 0.414, 0.8739, 0.3153], ["O", 0.5613, 0.1619, 0.5848], ["O", 0.9195, 0.4793, 0.3905], ["O", 0.6037, 0.563, 0.888], ["Mg", 0.0753, 0.1623, 0.4156], ["O", 0.0543, 0.7686, 0.6393], ["O", 0.1078, 0.6209, 0.553], ["O", 0.5238, 0.46, 0.733], ["O", 0.8512, 0.9912, 0.5018], ["Al", 0.8852, 0.4683, 0.32], ["O", 0.5897, 0.9265, 0.5487], ["O", 0.5445, 0.5037, 0.3465], ["Mg", 0.4569, 0.3264, 0.3934], ["Mg", 0.3591, 0.4317, 0.2315], ["O", 0.658, 0.2369, 0.7054], ["O", 0.3003, 0.2279, 0.2439], ["O", 0.3836, 0.8826, 0.7741], ["H", 0.7703, 0.1999, 0.2134], ["H", 0.063, 0.3238, 0.207], ["H", 0.4722, 0.8014, 0.2164], ["H", 0.2994, 0.1824, 0.2114], ["H", 0.2962, 0.4875, 0.7986], ["H", 0.857, 0.0218, 0.9231], ["H", 0.6959, 0.4296, 0.846], ["H", 0.5218, 0.5549, 0.9043]]}, "definitions": "The barrier for holes is the channel's valence edge less the insulator's, and that for electrons is the insulator's conduction edge less the channel's. By our own rule, the glass's valence edge passes over one filled level for every 20 anions, which in oxides usually puts it 0.2 to 0.7 eV under the highest, and with nitrogen can put it further. Its conduction edge passes over up to as many empty levels that are spread over fewer than ten atoms.", "run_times": ["r²SCAN and HSE06 on the channel in our DFT code, 2 runs (3 to 12 atoms): 8 to 30 s each on 16 vCPUs (AMD EPYC, Intel Xeon).", "melt, quench and vibrations of the glass with PET-MAD, 6 runs (129 atoms): 3,215 to 3,412 s each on 4 vCPUs (AMD EPYC).", "r²SCAN relaxation of the glass in our DFT code, 6 runs (129 atoms): 93 to 545 s each on 16 vCPUs (AMD EPYC, Intel Xeon).", "levels of the glass in our DFT code, once with HSE06 and twice with dielectric-dependent PBE0, 6 runs (129 atoms): 276 to 616 s each on 16 vCPUs (AMD EPYC, Intel Xeon).", "melt and quench of the film with PET-MAD, 16 runs (154 atoms): 995 to 3,412 s each on 4 vCPUs (AMD EPYC, Intel Xeon).", "relaxation of the sheet on the film with PET-MAD and D3, 16 runs (190 atoms): 307 to 845 s each on 4 vCPUs (AMD EPYC, Intel Xeon).", "r²SCAN+rVV10 relaxation of the stack in our DFT code, 16 runs (190 atoms): 71 to 178 s each on 16 vCPUs (AMD EPYC, Intel Xeon)."]}